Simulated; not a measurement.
{"formula": "NbPd2Al3", "space_group": "P4/mmm", "property": "plasma frequency and Fermi velocity", "method": {"name": "r²SCAN", "program": "The DFT code and BoltzTraP2 26.3.1", "known_error": "In our tests on 28 metals, its plasma frequencies missed the measured ones by 13% in the median and were mostly too high, most of all in the magnets Fe and FeSn, at 1.7 and 2.6 times the measured."}, "notes": ["BoltzTraP2 interpolated the bands from 225 irreducible k-points. The sums over the Fermi surface are at 300 K, without spin–orbit coupling. The plasma frequency is Drude's, unscreened. All electrons are taken to have one mean free path λ, which isn't calculated. Correlations that make electrons heavier are left out."], "values": {"plasma_frequency_eV": 4.97, "rms_fermi_velocity_1e5_m_per_s": 7.08, "resistivity_times_mean_free_path_1e-16_ohm_m2": 14.6, "lowest_plasma_frequency_eV": 4.85, "highest_plasma_frequency_eV": 5.21, "resistivity_times_mean_free_path_along_best_axis_1e-16_ohm_m2": 13.6, "resistivity_times_mean_free_path_along_worst_axis_1e-16_ohm_m2": 15.1}, "structure": {"cell": {"a": 2.955, "c": 10.311}, "sites": [["Nb", "1a", 0, 0, 0], ["Pd", "2g", 0, 0, 0.343], ["Al", "1d", 0.5, 0.5, 0.5], ["Al", "2h", 0.5, 0.5, 0.1904]], "relaxed_in": "r²SCAN", "starting_structure": "a calculated one from the Alexandria database"}, "ground_state": {"method": "r²SCAN", "program": "dft", "energy_above_hull_meV_per_atom": 62, "magnetic_order": "none"}, "notes_on_the_results": {"notes": ["The plasma frequency is 4.85 eV in the ab plane and 5.21 along c, with a root mean square of 4.97. On their own k-mesh, these sums have 0.28 states per eV and atom at the Fermi level.", "The resistivity times λ is 15.1 × 10⁻¹⁶ Ω m² in the ab plane and 13.6 along c, with a harmonic mean of 14.6."]}, "run_times": {"this_property": ["r²SCAN single point with band energies, 3 runs (6 atoms, 484 k-points): from 13 s (bands at 320 k-points) to 27 s (bands at 225 k-points) on 4 vCPUs, summing to 64 s.", "BoltzTraP2, band interpolation and Boltzmann transport, 2 runs (6 atoms, 3 bands): 10 s (225 irreducible k-points) and 11 s (90 irreducible k-points) on 4 vCPUs (AMD EPYC).", "Together these used 5.7 vCPU-minutes."]}}